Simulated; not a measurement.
{"formula": "BaBS3", "space_group": "P1", "property": "effective masses", "method": {"name": "r²SCAN+rVV10 without spin–orbit coupling or phonons, as the bare bands' conductivity masses, averaged over each edge's carriers at 300 K", "program": "The DFT code and BoltzTraP2 26.3.1", "known_error": "In our tests against HSE06 with spin–orbit coupling, r²SCAN's mean masses were 8% off for the electrons of 12 semiconductors and 13% off for the holes of nine, which were mostly too light."}, "notes": ["A carrier's mass is the harmonic mean over directions.", "The distance to the next band is the least at one k-point, among the states within 0.1 eV of the edge.", "Coordinates of k are in the reciprocal axes of the conventional cell.", "The remaining notes are on the crystal's structure and ground state.", "The gap in r²SCAN+rVV10 is typically 20 to 30% too narrow, by our tests."], "values": {"electron_mass_mₑ": 1.3, "electron_masses_by_direction_mₑ": {"at 20° from [1−1−1]": 0.92, "at 12° from [11−1]": 1.4, "at 27° from a": 1.9}, "electron_density_of_states_mass_mₑ": 1.3, "effective_density_of_conduction_states_at_300_K_per_cm3": 3.8e+19, "conduction_bottom_at": "zone-boundary point k = (0.5, 0, 0)", "distance_to_the_next_conduction_band_eV": 0.86, "hole_mass_mₑ": 2.1, "hole_masses_by_direction_mₑ": {"at 12° from [110]": 1.1, "at 22° from a": 2.4, "at 2° from the normal to the ab plane": 19}, "hole_density_of_states_mass_mₑ": 2.6, "effective_density_of_valence_states_at_300_K_per_cm3": 1e+20, "valence_top_at": "zone-boundary point k = (0.5, 0, 0.5)", "distance_to_the_next_valence_band_eV": 0.83}, "structure": {"cell": {"a": 4.38, "b": 6.617, "c": 9.372, "alpha": 70.56, "beta": 78.41, "gamma": 89.7}, "sites": [["Ba", "1a", 0, 0, 0], ["Ba", "1a", 0.2081, 0.6814, 0.5655], ["B", "1a", 0.2783, 0.3272, 0.232], ["B", "1a", 0.5497, 0.592, 0.8777], ["S", "1a", 0.3848, 0.5874, 0.0752], ["S", "1a", 0.42, 0.0743, 0.2376], ["S", "1a", 0.5927, 0.3672, 0.8095], ["S", "1a", 0.638, 0.8687, 0.751], ["S", "1a", 0.8134, 0.6377, 0.3421], ["S", "1a", 0.9913, 0.3358, 0.3994]], "relaxed_in": "r²SCAN+rVV10", "starting_structure": "a calculated one from the Alexandria database"}, "ground_state": {"method": "r²SCAN+rVV10", "program": "dft", "energy_above_hull_meV_per_atom": 54, "magnetic_order": "none"}, "run_times": {"this_property": ["r²SCAN+rVV10 single point with band energies, 5 runs (10 atoms, 36 k-points): from 12 s (bands at 122 k-points) to 17 s (bands at 320 k-points) on 16 vCPUs (AMD EPYC), summing to 73 s.", "BoltzTraP2, band interpolation and Boltzmann transport (10 atoms, 2 bands, 646 irreducible k-points): 11 s on 4 vCPUs (Intel Xeon).", "Together these used 20 vCPU-minutes."]}}